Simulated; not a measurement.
{"formula": "YZrRu", "space_group": "P-62m", "property": "relaxed structure and formation energy", "method": {"name": "r²SCAN", "program": "dft", "known_error": "On alloys and other crystals with few anions or none in our tests, it missed measured formation enthalpies by 0.05 eV per atom and volumes by 1.5% on average. Its competing phases and elements may have used any of our builds. Put on one zero, their energies agreed within 0.13 meV per atom in nine of ten, but about one magnetic run in fifty ended in another state."}, "notes": ["A learned potential took the relaxation's first steps, and DFT finished it. No distortion of lower symmetry was looked for, except any that an order of spins or orbitals brings, so the crystal may be unstable against one.", "The hull is built from a list of measured and predicted phases of these elements, in the same method. Most of those were relaxed by a learned potential and then loosely by DFT, which in a few left the potential's cell as it was.", "In our tests the cohesive energies of 22 transition metals missed by 0.4 eV per atom on average, and a compound carries its elements' errors in proportion.", "The states at the Fermi level are averaged over about 0.1 eV.", "A label such as Ru1 counts that element's sites, in the structure's order.", "The formation energy is relative to hcp Y (ferromagnetic in r²SCAN, unlike the real metal; the moments lower that metal by about 40 meV per Y atom), ω-Zr (lower in r²SCAN than its usual form) and hcp Ru.", "Our list of phases has no other structure of this formula, so none was compared."], "values": {"formation_energy_eV_per_atom": -0.338, "energy_above_hull_meV_per_atom": 142, "cohesive_energy_eV_per_atom": 5.71, "band_gap_eV": 0.0, "states_at_fermi_level_per_eV_per_atom": 1.11, "unenhanced_sommerfeld_coefficient_mJ_per_K2_per_mol_of_atoms": 2.61, "density_g_per_cm3": 7.1, "volume_Å3_per_atom": 21.91, "magnetic_order": "none", "dimensions_of_bonding": 3, "is_polar": false, "nearest_neighbours_Å": {"Zr–Ru": 2.65, "Y–Ru": 2.92}, "neighbours": {"Y": "5 Ru (1 at 2.92 and 4 at 3.13 Å), 6 Zr (2 at 3.26 and 4 at 3.44 Å) and 4 Y at 3.65 Å", "Zr": "4 Ru (2 at 2.65 and 2 at 2.93 Å), 2 Zr at 3.12 Å and 6 Y (2 at 3.26 and 4 at 3.44 Å) [distorted cuboctahedron]", "Ru1": "3 Y at 2.92 Å and 6 Zr at 2.93 Å", "Ru2": "3 Zr at 2.65 Å and 6 Y at 3.13 Å"}, "lowest_mixture_of_other_formulas": [{"formula": "ZrRu", "space_group": "Pm-3m", "share_of_atoms": 0.667, "formation_energy_eV_per_atom": -0.72, "structure_is_from": "the Materials Project"}, {"formula": "Y", "share_of_atoms": 0.333}], "energy_above_that_mixture_meV_per_atom": 142}, "structure": {"cell": {"a": 7.017, "c": 4.624}, "sites": [["Y", "3f", 0.4164, 0, 0], ["Zr", "3g", 0.7434, 0, 0.5], ["Ru", "1a", 0, 0, 0], ["Ru", "2d", "1/3", "2/3", 0.5]], "relaxed_in": "r²SCAN", "before_relaxation": {"source": "a calculated one from the Alexandria database", "space_group": "P-62m", "cell": {"a": 7.095, "c": 4.558}, "sites": [["Y", "3f", 0.4175, 0, 0], ["Zr", "3g", 0.7463, 0, 0.5], ["Ru", "1a", 0, 0, 0], ["Ru", "2d", "1/3", "2/3", 0.5]]}}, "notes_on_the_results": {"notes": ["No lower state came from starting with parallel or opposed spins."]}, "run_times": {"relaxation_and_ground_state": ["The learned potential PET-MAD, first guess at the structure, which DFT may not use (9 atoms): 12 s on 4 vCPUs (AMD EPYC).", "r²SCAN single point, 16 runs: from 18 s (9 atoms, 200 k-points, light settings) to 90 s (18 atoms, 100 k-points, spin-polarised, light settings) on 4 vCPUs (Intel Xeon), summing to 11 min.", "r²SCAN single point, 3 runs (18 atoms, 144 k-points, spin-polarised, light settings): 27 to 49 s each on 16 vCPUs, summing to 2.0 min.", "r²SCAN relaxation (9 atoms, 243 k-points, 7 steps): 50 s on 4 vCPUs (Intel Xeon).", "r²SCAN single point with band energies (9 atoms, 324 k-points, bands at 120 k-points): 8 s on 16 vCPUs (AMD EPYC).", "Together these used 84 vCPU-minutes."]}}